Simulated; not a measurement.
{"fragment": "Al(CH3)3", "formula": "AlC3H9", "covered_by": "CH2CHCH2*, 3 in the cell, or 3.3 a nm²", "face": "CoAl(110)", "about": "Part of a network of reactions for the thermal atomic layer deposition of CoAl on itself. The slab was cut from the crystal at rev-vdW-DF2's lattice (a = 2.839 Å), and is 6.2 Å thick, with its lowest 50% of atoms held and Al and Co outermost. It's the face that NiAl and RhAl have lowest in rev-vdW-DF2, and its surface energy is 5% above that of CoAl's own lowest, (210), at the middle of the film's range of chemical potentials. In rev-vdW-DF2's tests of this slab with Cl, CO and an adatom, a finer k-mesh than the energies' moved an energy of adsorption by up to 0.02 eV (0.8%), a wider cell (where the site was the same) by 0.006 eV (0.3%), and more held layers by 0.04 eV (1.9%), where the percentages are of those energies' mean size. The clean slab has no moment in rev-vdW-DF2, but r²SCAN+rVV10 has a magnetic state that is 41 meV an atom lower, which isn't used.", "method": "Plane-wave PAW DFT in our DFT code. rev-vdW-DF2 made the structures and vibrations, from starts that learned potentials proposed, and r²SCAN+rVV10, optB88-vdW and RPBE are single points on those structures. optB88-vdW is close kin to rev-vdW-DF2, so their agreement shows little. RPBE has no dispersion, so it binds large fragments too weakly, to the slab and to each other. A star marks what is adsorbed. Energies are electronic, with no zero-point energy unless they say so. PET-MAD ran with D3 dispersion. The slab is Al32Co32, with its lowest 32 atoms held, in a cell of 0.91 nm² by 25 Å, with a dipole correction. Its k-mesh is 2×2 shifted for structures and 3×3 shifted for energies, which are extrapolated from a Gaussian smearing of 0.2 eV. Each energy had a search for lower electronic states. rev-vdW-DF2's also tested for a magnet, and the other methods have spin only where it found one. In a bond or a structure the slab's atoms are marked (s) and the layer's (l), and z is from the slab's highest atom under the layer alone. Atoms count as bonded within 1.22 times the sum of their covalent radii plus 0.1 Å, and hollows of different stacking aren't told apart. Wavenumbers are with the slab held still, so by the reduced mass the stretch of a bond to one of its atoms is too low, by up to about half where that atom is much the lighter. The layer is held still too, so the stretch of a heavy atom's bond to one of its light atoms can be several times too low. The layer's copies are spectators, and whatever the equation names is added to them. Every structure has that same count, which stay whole on the slab but are arranged anew, and its energy is taken against the layer alone, as its own search arranged it, which needn't be the lowest way. What is added can squeeze the spectators into the rest of a small cell, which can cost more than on a wide face at this coverage. Only a metal atom that is added, bare or in a complex, may bond to spectators, and not if one of its ligands is their like. Any other bond to one counts as another species, and so as another step. Whether such a layer would form, or last at a process's temperature, isn't tested here.", "the_layer_alone_in_rev-vdW-DF2": {"copies_by_their_bonds": {"C to 1 Co (×3)": 2, "C to 1 Al and 1 Co; C to 1 Co (×2)": 1}}, "known_errors": ["Against 9 binding energies of H, O and small molecules on Ru, Rh and Ir, derived from measurements, the mean absolute error was 0.33 eV (29% of the mean size) in rev-vdW-DF2, 0.49 (43%) in r²SCAN+rVV10, 0.33 (29%) in optB88-vdW and 0.29 (25%) in RPBE. In rev-vdW-DF2, all of them were too strong. RPBE's error is mostly that of NH₃ and two alkanes, which it binds too weakly or not at all. In rev-vdW-DF2, 7 differences between them of over 0.2 eV (0.61 on average) were 25% off, and 100% had the right sign. So rev-vdW-DF2 missed our pass mark (0.2 eV and 25%, with differences under 50% off and 85% right in sign). Trends between faces are barely tested. No measured case had a halogen, a precursor or a large ligand, or was on Mo or a compound.", "In all 26 whole reactions that were checked against tabulated enthalpies (of metal halides, carbonyls and RuO₄), all four methods put the way from the gaseous precursor to the film too far uphill, by a mean 1.6 to 1.9 eV a molecule (47% to 57% of the mean size). Their spread doesn't show this error, and how it's shared among the steps is unknown.", "That check is of clean faces. Among spectators only two values were checked, water's binding among O on Ru and CO's barrier to burning among O on Rh (with 0.44 of a layer, against the measured 0.5), and the mean absolute error was 0.18 eV (20% of the mean size) in rev-vdW-DF2, 0.33 (37%) in r²SCAN+rVV10, 0.18 (21%) in optB88-vdW and 0.27 (30%) in RPBE. These are too few for a pass.", "A lower arrangement may exist. A fragment that is no step's reactant has seldom had such a start.", "Of 161 random states and tops on covered faces, a search twice as long from another seed found one lower by over 0.1 eV for 29 (18%), by 1.12 eV at most, and only a higher one for 25. It found one for 1 of the 2 that had none.", "In 14 random cases with no spin in the narrower cells, VASP's r²SCAN+rVV10 gave the saddles' heights over their two ends within 0.008 eV of this program's on average (1.0% of their mean size), and 0.04 eV at worst."], "search": "The learned potential PET-MAD relaxed 56 starts, and then 48 changes to the lowest. The starts brought the free molecule down onto the layer or into a hole in it, or took its poses from the clean face, so a lower form may lie behind a barrier. Some were set aside, as it broke up (2 starts). Another learned potential relaxed the lowest again. DFT relaxed 5 of the proposed structures.", "reaction": "Al(CH3)3(g) → Al(CH3)3*", "its_energy_eV": {"covered": {"rev-vdW-DF2": -0.94, "r²SCAN+rVV10": -1.25, "optB88-vdW": -0.9, "RPBE": 0.78, "range": "2.03 eV, 210% of their mean size (0.35 eV without RPBE)", "signs": "differ, but only by RPBE's"}, "clean": {"rev-vdW-DF2": -1.33, "r²SCAN+rVV10": -1.7, "optB88-vdW": -1.21, "RPBE": -0.18}}, "rise_from_the_clean_face_eV": {"rev-vdW-DF2": 0.39, "r²SCAN+rVV10": 0.44, "optB88-vdW": 0.31, "RPBE": 0.96, "range": "0.65 eV, 124% of their mean size (0.13 eV without RPBE)", "signs": "agree"}, "entrance": "PET-MAD pressed the molecule through the layer onto the slab and lifted it off in several ways, and DFT relaxed only the highest point of the lowest one or two, with the height of its centre held and springs that keep its bonds from stretching far, which can raise it. A point whose layer then moved by over 0.8 Å is passed over, so the easiest way in may be lower. It lay 4.3 Å from the slab, and at -0.36 eV against the free molecule in rev-vdW-DF2. So no clear barrier over the gas was seen, but the potential may hide one further in. The layer moved by up to 0.5 Å in that relaxation, so a point further in may lie higher.", "in_rev-vdW-DF2": {"bonded": "Al to 2 Al and 2 Co; C to 1 Co", "bonded_on_the_clean_face": "Al to 1 Al and 2 Co; C to 1 Co (×2)", "bonds_to_the_slab_Å": {"Al1–Co(s)": [2.43, 2.74], "Al1–Al(s)": [2.98, 3.05], "C6–Co(s)": [2.08]}, "own_bonds_Å": {"Al1–C2": 2.03, "Al1–C6": 2.27, "Al1–H8": 1.94, "Al1–C10": 2.01}, "bader_charge_e": 0.12, "bader_charges_e": {"Al1": 2.08, "C2": -0.65, "C6": -0.44, "C10": -0.65}, "work_function_eV": {"the_layer_alone": 4.0, "with_it": 4.29}, "wavenumbers_cm-1": "108 117 122 160 179 188 206 218 260 270 282 340 420 526 549 580 597 621 644 690 718 1159 1173 1249 1370 1399 1403 1416 1420 1476 2832 2910 2915 2958 2962 2967 3053 3057 3070", "to_the_nearest_spectators_Å": ["H12–H(l) 1.78", "H5–H(l) 1.95", "Al1–H(l) 2.62"], "structure_Å": "Al1 0.00 0.00 2.08; C2 -1.01 1.18 3.39; H3 -1.17 0.57 4.29; H4 -0.36 2.01 3.72; H5 -1.98 1.61 3.13; C6 -1.31 -1.86 2.15; H7 -2.35 -2.19 2.22; H8 -1.31 -1.11 2.98; H9 -0.68 -2.68 2.53; C10 1.38 -0.65 3.39; H11 0.81 -1.06 4.25; H12 2.11 -1.41 3.10; H13 1.94 0.21 3.79; Al(s) -1.91 0.74 -0.08; Al(s) 1.43 -1.62 -0.07; Co(s) 0.54 0.65 -0.19; Co(s) -1.04 -1.58 0.10; H(l) 3.61 -2.07 2.39; H(l) -3.30 2.87 2.42; H(l) 1.66 2.01 2.40"}, "doubts": ["Some of these results are doubtful; see the notes after them."], "notes_on_the_results": {"doubts": ["In rev-vdW-DF2 1 of 4 starts of Al(CH3)3* on the clean face didn't stay as they were. The lowest of those became Al(CH3)2* + CH3*, 0.58 eV below the given state, which may be short-lived.", "On PET-MAD 50 of 112 starts of Al(CH3)3* on the clean face broke up, so it may split as it lands. Its state is only the lowest that stayed whole."]}, "run_times": ["a search for a fragment's layers with the learned potential PET-MAD (128 atoms): 2,204 s on 16 vCPUs (AMD EPYC).", "anneals by molecular dynamics, and relaxations with a learned potential, and not DFT (88 atoms): 140 s on one shared H100.", "relaxations with a learned potential, and not DFT, 2 runs (88 to 101 atoms): 2 s each on one shared H100.", "rev-vdW-DF2 relaxation of a slab in our DFT code, 10 runs (88 to 101 atoms): 90 to 376 s each on 16 vCPUs (AMD EPYC, Intel Xeon).", "rev-vdW-DF2 single point on a slab in our DFT code, with a search for lower electronic states, 6 runs (88 to 101 atoms): 43 to 1,805 s each on 16 vCPUs (AMD EPYC, Intel Xeon).", "a search for a fragment's poses with the learned potential PET-MAD (77 atoms): 1,484 s on 16 vCPUs (AMD EPYC).", "a search for a fragment's poses among spectators with the learned potential PET-MAD (101 atoms): 1,104 s on 16 vCPUs (Intel Xeon).", "r²SCAN+rVV10 single point on a slab in our DFT code, with a search for lower electronic states, 4 runs (88 to 101 atoms): 83 to 261 s each on 16 vCPUs (AMD EPYC, Intel Xeon).", "optB88-vdW single point on a slab in our DFT code, with a search for lower electronic states, 4 runs (88 to 101 atoms): 30 to 56 s each on 16 vCPUs (AMD EPYC).", "RPBE single point on a slab in our DFT code, with a search for lower electronic states, 4 runs (88 to 101 atoms): 25 to 33 s each on 16 vCPUs (AMD EPYC).", "rev-vdW-DF2 force constants of an adsorbate by finite differences in our DFT code, 3 runs (101 atoms): 221 to 584 s each on 16 vCPUs (AMD EPYC, Intel Xeon).", "rev-vdW-DF2 relaxation with a molecule's height held in our DFT code, with the learned potential PET-MAD choosing the steps, 2 runs (101 atoms): 83 to 84 s each on 16 vCPUs (AMD EPYC)."]}